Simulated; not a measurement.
{"material": "amorphous SiO₂/largely crystalline HfO₂ with an oxide layer of 50% Ga and 50% Lu", "family": "dipole layers between amorphous silica and largely crystalline hafnia", "design": {"dopant": "Ga", "codopant": "Lu", "share": 50}, "added_cations_1e14_per_cm2": {"Ga": 3.63, "Lu": 3.63}, "method": "Learned potentials made this structure. NEP89 quenched the two films, and PET-MAD relaxed them, and then, with every mass set to 25 u, melted the middle of the stack at 5000 K, held it at 3200 K for 4.5 ps, cooled it to 1400 K in 9 ps and then to 100 K, and relaxed it. r²SCAN at 500 eV (PAW, Γ point, dipole correction) then relaxed it for up to 12 steps, towards 0.12 eV/Å. Atoms tagged 0 stayed where the potentials put them, and those tagged 2 moved as one body. The undoped stacks' and crystalline oxides' values were calculated beforehand in the DFT code, with the same PAW files. A threshold shift is the vacuum step of a blank, which is the same stack with a layer of HfO₂, less this stack's.", "check_against_measurements": "This method missed its check: for six elements, differences between mean shifts were 0.32 V off, where 0.25 was allowed and predicting no change gives 0.44. That supports a large change's direction, and not its size. The other quantities are unchecked. No measured shift was compared for Ga. No measured shift was compared for Lu.", "limits": "There is no silicon channel, gate metal or fixed charge, and the layer was put at the interface by hand. The potentials have no explicit long-range electrostatics. PET-MAD's energies favour large dipoles more than r²SCAN's do, so it probably exaggerates differences between layers. The slab's free faces can set its gap. The melt's height is fixed by an assumed volume for each oxide, which the added thickness mostly repeats.", "note": "This is one small glass. Its step scatters from glass to glass by 0.6 to 1.2 V, depending on the layer, so only the mean of many is a prediction. A state's shares are as the DFT code divides it among the atoms, and another division would give other shares.", "zero_of_the_shifts": "The blank only adds HfO₂ to HfO₂, which should shift nothing, yet its vacuum step lies 0.26 ± 0.05 V from that of the stack with no layer, for an unknown cause. So the zero of these shifts is unsure by about that much, and those from the blank were mostly more negative than the measured ones.", "threshold_shift_of_all_cells_V": {"mean": 0.022, "standard_error": 0.071, "cells": 127, "mean_from_the_stack_with_no_layer": 0.288}, "r2SCAN": {"vacuum_step_hafnia_less_silica_eV": -2.658, "slab_gap_eV": 3.512, "highest_filled_state_shares": {"O": 0.91, "Si": 0.02, "Hf": 0.0, "Lu": 0.06, "Ga": 0.01}, "lowest_empty_state_shares": {"O": 0.39, "Si": 0.0, "Hf": 0.61, "Lu": 0.0, "Ga": 0.0}, "threshold_shift_V": 1.014, "largest_force_left_eV_per_angstrom": 0.051, "dopants": {"Ga": {"effective_coordination_number": 3.89, "oxygen_bond_angstrom": 1.849, "share_of_its_oxygens_on_Si": 0.5, "share_of_its_oxygens_on_Hf": 0.36}, "Lu": {"effective_coordination_number": 4.87, "oxygen_bond_angstrom": 2.207, "share_of_its_oxygens_on_Si": 0.22, "share_of_its_oxygens_on_Hf": 0.67}}, "Si_O_Si_bridges": 42, "oxygens_on_one_Si": 12, "O_O_bonds": 0}, "structure_from_the_learned_potentials": {"cell_angstrom": [10.5, 10.5, 29.0], "elements": "O O O O O O Si Si Si O O O Si O Si Si Si Si O O O O O Si O O O Si O O Si O O O Si O O O Si O O Si O O O O O Si Si O Si O O O O O Si O O Si O Si O Si Si Si O O Si O O O O Hf Hf O Hf Hf O O Hf O O O Hf O O O O O O O Hf O Hf O O O O O Hf Hf O O O Hf Hf Hf O Hf O Hf O O O Hf O Hf O O O O O Hf O O O O O Hf O O Hf O Hf O O O Hf O O Hf Hf O Lu O O Ga O Lu O O Ga O Lu O Ga O Lu Ga O O O O", "tags": "11001100000011010001100001110101101101101100000100001011100001010101011112222112122221212122212121222122211211112112121221211112221211111111221211111111111111111111", "positions_angstrom": [[9.389, 3.504, 14.594], [2.928, 5.098, 10.599], [2.245, 6.961, 6.096], [9.739, 0.756, 5.309], [1.668, 0.929, 11.155], [6.078, 10.258, 10.72], [4.377, 3.445, 6.877], [8.325, 4.834, 6.657], [2.793, 5.748, 7.024], [3.972, 4.904, 6.245], [1.731, 2.239, 8.947], [9.006, 8.667, 5.637], [3.695, 5.6, 14.16], [3.095, 6.935, 13.396], [6.05, 4.673, 8.885], [6.151, 0.549, 12.127], [5.438, 9.182, 6.713], [8.047, 7.608, 6.434], [8.058, 1.578, 7.08], [3.752, 0.519, 9.606], [3.423, 7.529, 10.816], [2.16, 9.079, 7.846], [0.265, 2.458, 6.886], [9.608, 6.411, 8.668], [4.755, 3.789, 8.437], [6.991, 3.816, 9.882], [9.439, 5.534, 12.901], [0.902, 10.073, 11.458], [3.973, 8.956, 6.038], [5.413, 0.467, 15.504], [6.451, 1.424, 6.957], [7.379, 0.177, 13.256], [3.754, 4.428, 13.043], [10.213, 9.863, 7.516], [9.788, 6.673, 11.784], [3.44, 2.696, 11.057], [1.187, 9.284, 5.439], [5.404, 5.939, 9.691], [4.53, 9.983, 14.435], [9.506, 5.06, 7.77], [9.414, 6.167, 10.258], [2.793, 3.99, 11.793], [5.422, 9.258, 8.356], [1.712, 4.614, 7.496], [3.032, 2.526, 6.763], [6.487, 8.022, 6.307], [5.645, 2.652, 6.245], [3.8, 6.252, 9.868], [9.346, 2.083, 6.22], [3.34, 6.514, 8.336], [2.411, 8.58, 6.31], [6.914, 4.845, 7.504], [8.927, 7.967, 12.21], [8.411, 7.38, 8.043], [0.526, 9.41, 10.006], [10.181, 0.003, 12.397], [2.678, 1.616, 10.134], [0.404, 7.352, 8.44], [8.251, 6.157, 5.72], [1.647, 2.975, 7.518], [6.047, 0.08, 6.154], [2.353, 7.542, 12.065], [5.942, 1.275, 8.49], [7.243, 3.439, 11.446], [10.173, 9.781, 5.895], [5.276, 0.059, 9.323], [8.738, 3.546, 5.736], [1.922, 9.086, 12.289], [0.667, 8.96, 8.46], [6.326, 2.112, 11.852], [0.925, 6.812, 11.796], [4.82, 0.208, 12.998], [9.656, 9.067, 14.927], [2.003, 4.478, 22.159], [9.0, 4.472, 22.165], [0.251, 0.336, 21.867], [0.256, 7.061, 23.26], [6.017, 7.451, 16.03], [7.472, 3.298, 17.793], [7.254, 5.587, 21.88], [8.758, 10.029, 17.446], [7.254, 0.338, 21.874], [5.506, 5.918, 23.691], [0.236, 3.058, 21.676], [3.752, 1.808, 23.26], [4.667, 8.662, 17.292], [2.001, 0.668, 23.677], [5.794, 2.121, 20.1], [5.5, 3.106, 23.644], [1.998, 9.63, 20.101], [2.011, 8.361, 23.623], [3.77, 8.31, 21.671], [0.247, 1.81, 23.259], [6.301, 5.96, 17.577], [3.761, 7.063, 23.259], [0.808, 7.016, 15.945], [9.007, 8.358, 23.637], [5.548, 4.718, 20.025], [2.007, 5.921, 23.683], [1.995, 3.108, 23.626], [5.506, 9.723, 22.155], [6.694, 6.287, 19.48], [9.003, 0.663, 23.685], [3.756, 0.338, 21.865], [5.511, 8.36, 23.635], [7.688, 2.435, 19.539], [10.215, 7.58, 19.39], [5.506, 4.472, 22.168], [4.7, 10.237, 19.436], [3.442, 8.66, 18.961], [2.072, 4.533, 20.126], [5.654, 10.475, 17.546], [5.498, 0.663, 23.683], [8.908, 4.135, 20.066], [0.092, 0.433, 16.919], [7.25, 1.809, 23.267], [4.964, 7.242, 19.63], [9.002, 9.722, 22.158], [5.304, 8.562, 14.556], [9.009, 5.916, 23.689], [3.76, 3.059, 21.678], [4.663, 1.829, 17.781], [3.758, 5.585, 21.875], [1.698, 5.495, 17.018], [2.131, 9.647, 17.702], [1.945, 1.988, 19.408], [7.35, 0.501, 18.593], [8.994, 3.106, 23.643], [7.248, 3.056, 21.682], [2.005, 9.727, 22.151], [9.729, 1.955, 18.897], [0.253, 5.584, 21.874], [3.691, 5.532, 19.525], [9.608, 8.136, 17.511], [0.875, 0.388, 18.85], [8.482, 7.038, 19.801], [9.758, 9.727, 19.407], [7.107, 9.03, 16.851], [4.011, 1.645, 19.731], [0.641, 3.765, 17.312], [0.25, 8.309, 21.674], [7.259, 7.063, 23.266], [0.305, 3.719, 19.386], [7.26, 8.307, 21.677], [1.296, 9.326, 15.772], [8.777, 3.017, 11.76], [6.73, 4.647, 12.36], [10.072, 3.751, 12.818], [6.543, 3.12, 15.123], [5.529, 3.811, 16.928], [7.869, 6.688, 15.357], [0.234, 5.767, 18.719], [8.976, 9.472, 13.221], [5.165, 5.784, 14.96], [7.592, 4.843, 14.155], [8.216, 0.939, 16.016], [9.493, 7.402, 15.769], [1.293, 3.748, 12.306], [9.405, 2.644, 16.511], [6.937, 1.349, 14.794], [2.691, 5.171, 15.351], [3.604, 4.622, 17.807], [2.999, 9.961, 14.852], [2.496, 6.909, 18.554]]}, "structure_after_r2SCAN": {"cell_angstrom": [10.5, 10.5, 29.0], "elements": "O O O O O O Si Si Si O O O Si O Si Si Si Si O O O O O Si O O O Si O O Si O O O Si O O O Si O O Si O O O O O Si Si O Si O O O O O Si O O Si O Si O Si Si Si O O Si O O O O Hf Hf O Hf Hf O O Hf O O O Hf O O O O O O O Hf O Hf O O O O O Hf Hf O O O Hf Hf Hf O Hf O Hf O O O Hf O Hf O O O O O Hf O O O O O Hf O O Hf O Hf O O O Hf O O Hf Hf O Lu O O Ga O Lu O O Ga O Lu O Ga O Lu Ga O O O O", "tags": "11001100000011010001100001110101101101101100000100001011100001010101011112222112122221212122212121222122211211112112121221211112221211111111221211111111111111111111", "positions_angstrom": [[9.411, 3.476, 14.391], [2.944, 5.127, 10.546], [2.245, 6.961, 6.096], [9.739, 0.756, 5.309], [1.727, 0.952, 11.166], [6.158, 10.253, 10.628], [4.377, 3.445, 6.877], [8.325, 4.834, 6.657], [2.793, 5.748, 7.024], [3.972, 4.904, 6.245], [1.731, 2.239, 8.947], [9.006, 8.667, 5.637], [3.686, 5.596, 14.018], [3.107, 6.952, 13.304], [6.05, 4.673, 8.885], [6.184, 0.586, 11.99], [5.438, 9.182, 6.713], [8.047, 7.608, 6.434], [8.058, 1.578, 7.08], [3.751, 0.484, 9.589], [3.456, 7.577, 10.764], [2.16, 9.079, 7.846], [0.265, 2.458, 6.886], [9.608, 6.411, 8.668], [4.755, 3.789, 8.437], [7.033, 3.781, 9.79], [9.551, 5.552, 12.846], [0.922, 10.114, 11.433], [3.973, 8.956, 6.038], [5.433, 0.533, 15.258], [6.451, 1.424, 6.957], [7.382, 0.187, 13.111], [3.87, 4.443, 12.906], [10.213, 9.863, 7.516], [9.838, 6.697, 11.723], [3.519, 2.702, 10.963], [1.187, 9.284, 5.439], [5.43, 5.942, 9.7], [4.554, 10.042, 14.212], [9.506, 5.06, 7.77], [9.398, 6.151, 10.245], [2.871, 3.988, 11.698], [5.422, 9.258, 8.356], [1.712, 4.614, 7.496], [3.032, 2.526, 6.763], [6.487, 8.022, 6.307], [5.645, 2.652, 6.245], [3.832, 6.28, 9.845], [9.346, 2.083, 6.22], [3.34, 6.514, 8.336], [2.411, 8.58, 6.31], [6.914, 4.845, 7.504], [8.988, 7.988, 12.168], [8.411, 7.38, 8.043], [0.534, 9.44, 10.0], [10.213, 0.067, 12.381], [2.707, 1.613, 10.099], [0.404, 7.352, 8.44], [8.251, 6.157, 5.72], [1.647, 2.975, 7.518], [6.047, 0.08, 6.154], [2.369, 7.574, 11.986], [5.942, 1.275, 8.49], [7.337, 3.449, 11.335], [10.173, 9.781, 5.895], [5.276, 0.056, 9.29], [8.738, 3.546, 5.736], [1.894, 9.095, 12.288], [0.667, 8.96, 8.46], [6.409, 2.151, 11.79], [0.963, 6.836, 11.671], [4.808, 0.289, 12.789], [9.557, 9.176, 14.829], [1.999, 4.61, 21.83], [8.996, 4.604, 21.836], [0.248, 0.469, 21.539], [0.253, 7.194, 22.932], [6.019, 7.534, 15.789], [7.478, 3.372, 17.493], [7.25, 5.719, 21.552], [8.759, 10.07, 17.147], [7.25, 0.47, 21.545], [5.502, 6.05, 23.363], [0.232, 3.19, 21.348], [3.749, 1.941, 22.931], [4.651, 8.785, 16.985], [1.998, 0.801, 23.348], [5.793, 2.21, 19.814], [5.496, 3.238, 23.316], [2.014, 9.784, 19.792], [2.008, 8.494, 23.295], [3.766, 8.443, 21.343], [0.244, 1.942, 22.93], [6.36, 6.065, 17.34], [3.757, 7.196, 22.931], [0.83, 7.099, 15.665], [9.003, 8.491, 23.308], [5.555, 4.854, 19.722], [2.003, 6.054, 23.354], [1.991, 3.24, 23.298], [5.503, 9.856, 21.827], [6.729, 6.431, 19.224], [8.999, 0.796, 23.356], [3.752, 0.47, 21.537], [5.507, 8.492, 23.306], [7.683, 2.532, 19.23], [10.269, 7.668, 19.105], [5.502, 4.605, 21.839], [4.684, 10.366, 19.12], [3.431, 8.788, 18.624], [2.08, 4.663, 19.805], [5.686, 10.592, 17.279], [5.494, 0.795, 23.354], [8.895, 4.25, 19.755], [0.081, 0.581, 16.616], [7.247, 1.942, 22.938], [4.984, 7.392, 19.313], [8.998, 9.855, 21.829], [5.335, 8.62, 14.289], [9.006, 6.048, 23.36], [3.757, 3.191, 21.35], [4.683, 1.963, 17.482], [3.754, 5.718, 21.546], [1.691, 5.567, 16.762], [2.069, 9.718, 17.396], [1.937, 2.104, 19.116], [7.383, 0.587, 18.328], [8.99, 3.239, 23.314], [7.245, 3.189, 21.353], [2.001, 9.86, 21.823], [9.741, 2.051, 18.641], [0.249, 5.716, 21.546], [3.706, 5.69, 19.235], [9.629, 8.187, 17.262], [0.858, 0.506, 18.557], [8.546, 7.134, 19.568], [9.77, 9.823, 19.116], [7.094, 9.074, 16.658], [4.009, 1.779, 19.396], [0.664, 3.834, 17.043], [0.247, 8.441, 21.346], [7.255, 7.196, 22.938], [0.304, 3.83, 19.097], [7.256, 8.44, 21.348], [1.272, 9.441, 15.456], [8.879, 3.039, 11.588], [6.848, 4.692, 12.213], [10.156, 3.752, 12.664], [6.528, 3.216, 14.863], [5.534, 3.952, 16.638], [7.868, 6.78, 15.124], [0.208, 5.841, 18.412], [8.941, 9.538, 13.095], [5.096, 5.815, 14.891], [7.707, 4.895, 13.996], [8.148, 1.004, 15.795], [9.509, 7.444, 15.537], [1.389, 3.73, 12.246], [9.472, 2.629, 16.285], [6.923, 1.468, 14.548], [2.602, 5.097, 15.098], [3.623, 4.8, 17.522], [3.038, 10.037, 14.655], [2.438, 7.04, 18.338]]}, "run_times": ["melt and quench of 2 cells with the learned potential PET-MAD, 64 runs (164 atoms): 2,019 to 6,539 s each on 4 vCPUs (AMD EPYC, Intel Xeon).", "r²SCAN relaxation, 128 runs (164 atoms): 152 to 1,283 s each on 16 vCPUs (AMD EPYC, Intel Xeon).", "HSE06 single point, 3 runs (164 atoms): 629 to 732 s each on 16 vCPUs (AMD EPYC)."]}